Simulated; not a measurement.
{"material": "amorphous Si₂N₂O", "defect": "As in place of Si", "method": "These results are calculated by density functional theory, in the hybrid HSE06 unless a key names another functional. The film is modelled by 6 periodic cells, with no surface, which were chosen from 32 for a low energy, a wide gap and few dangling bonds. First the learned potential PET-MAD-S 1.6 quenched 1 from the melt at about 60 K/ps, with springs to keep hot anions from pairing; learned NEP potentials quenched 5 from the melt at about 4 K/ps and a chosen density, with springs against gas molecules, and the learned PET-MAD-S 1.6 annealed those. r²SCAN then aged each by keeping whichever of over 100 local disturbances lowered it, and r²SCAN+rVV10 relaxed it to zero stress. Plain r²SCAN then relaxed its atoms once more. Each site is a random Si atom of a cell. The film only relaxes about the defect, and isn't melted or annealed with it, so an impurity that was there during growth may be bonded otherwise. Our plane-wave PAW DFT code relaxed each charge at fixed volume and spin, first in r²SCAN (500 eV) from distorted starts and from the neighbouring charges' structures, and then in HSE06 (450 eV) from the best of those, at the k-point (¼, ¼, ¼), with Γ too for the band edges. Spin–orbit coupling and zero-point motion are left out. Charged cells have Kumagai and Oba's correction, and vertical levels that of Gake et al., both in our own code, with the film's dielectric constants from perturbation theory in r²SCAN, at Γ in one to three of its cells.", "known_error": "In our tests, mostly on vacancies, H and main-group guests in oxides and nitrides, a site's thermodynamic level in HSE06 moved by 0.05 eV in VASP at the same structures (root mean square), by 0.2 in a cell four times as large, and by 0.2 with 60% more starts, which moved a mean of six sites by 0.1. Most hardly moved, and a few by 1 eV or more. Those starts moved HSE06's vertical levels by 0.4 eV, and formation energies in both HSE06 and r²SCAN by 0.2, apart from two sites in Si₃N₄. Where we compared them, HSE06's gaps of such cells lay from about 1.5 eV under measured ones (SiO₂ and AlN) to about 1 over (Nb₂O₅), so whether a level near an edge is in a real film's gap isn't settled.", "check_against_measurements": "We found no measured level of an identified defect in an amorphous nitride. In HSE06, eleven vertical levels in amorphous oxides were 0.9 eV from measured absorption, photoemission and detrapping energies (root mean square), which misses our bar of 0.6, though an absorption also has the attraction that these leave out. The error in a change was 1.2 eV, against 2.1 for predicting none. HSE06's thermodynamic levels in two silicate glasses failed against redox potentials in melts: under 80% of pairs were in order, and changes were worse than predicting none. A melt compensates each charge and these cells don't, and the errors follow the defect's charge, by about 1 eV for each unit.", "definitions": "A level is the Fermi level at which two relaxed charges are equal in energy, whatever barrier lies between them. A vertical level keeps the atoms of its first charge, and has no attraction between electron and hole. Each method's edges are its own highest filled and lowest empty levels of the same cell with nothing added. They can be tail states, and they and the film's own traps can lie on the miscoordinated atoms that a fast quench leaves. U is the level at which a charge gains an electron less that at which it loses one. It is given only at sites where every carrier is on or beside the defect, and the spin on the As changes in both steps with no bond between anions made or broken, so its mean needn't be the difference of the mean levels. A carrier counts as spread if under about half of it lies in a sphere of 15 atoms' volume. So small a cell can't hold a shallow, hydrogen-like state. A state with no unpaired electron is spin-restricted. Each method has its own state of each charge, which is the lowest that it found, except that one with a spread carrier has to be 0.7 eV lower to count, and one with a carrier trapped elsewhere 0.5 eV. Charges that weren't tried can be lower, as the film itself can trap further carriers. A bond is any contact within 0.45 Å of the covalent radii's sum that no third atom bridges at over 80°. Formation energies have the Fermi level at the method's own valence edge, and exchange atoms with black As and Si. They leave out what the glass itself gained, where undoing the defect shows a gain. If the As held all the change, its formal valence would be the charge plus 4.", "charges_tried": ["+1", "0", "−1"], "sites": 6, "levels": [{"charges": "+1/0", "above_valence_edge_in_hse06_ev": {"mean": 1.61, "standard_deviation": 0.88, "sites": 6}, "below_conduction_edge_in_hse06_ev": {"mean": 3.08, "standard_deviation": 0.65, "sites": 6}, "above_valence_edge_by_site_in_hse06_ev": [2.45, 1.83, 0.13, 2.27, 1.02, 1.94], "above_valence_edge_where_all_carriers_are_on_or_beside_the_defect_in_hse06_ev": {"mean": 1.9, "standard_deviation": 0.55, "sites": 5}, "above_valence_edge_in_r2scan_ev": {"mean": 0.82, "standard_deviation": 0.84, "sites": 6}, "notes_on_hse06": ["At 1 of the 6 sites a carrier lies mainly on the film's atoms beyond the defect's first neighbours at charge 0, in a trap that the film has anyway or that the defect made."]}, {"charges": "0/−1", "above_valence_edge_in_hse06_ev": {"mean": 1.51, "standard_deviation": 0.57, "sites": 6}, "below_conduction_edge_in_hse06_ev": {"mean": 3.18, "standard_deviation": 0.48, "sites": 6}, "above_valence_edge_by_site_in_hse06_ev": [1.61, 2.12, 0.66, 2.09, 1.08, 1.48], "above_valence_edge_where_all_carriers_are_on_or_beside_the_defect_in_hse06_ev": {"mean": 1.67, "standard_deviation": 0.44, "sites": 5}, "above_valence_edge_in_r2scan_ev": {"mean": 0.85, "standard_deviation": 0.53, "sites": 6}, "notes_on_hse06": ["At 1 of the 6 sites a carrier lies mainly on the film's atoms beyond the defect's first neighbours at charge 0, in a trap that the film has anyway or that the defect made."]}, {"charges": "+1/−1", "above_valence_edge_in_hse06_ev": {"mean": 1.56, "standard_deviation": 0.69, "sites": 6}, "below_conduction_edge_in_hse06_ev": {"mean": 3.13, "standard_deviation": 0.52, "sites": 6}, "above_valence_edge_by_site_in_hse06_ev": [2.03, 1.97, 0.39, 2.18, 1.05, 1.71], "above_valence_edge_in_r2scan_ev": {"mean": 0.83, "standard_deviation": 0.65, "sites": 6}}], "vertical_levels": [{"from_charge": "+1", "to_charge": "0", "above_valence_edge_in_hse06_ev": {"mean": 3.94, "standard_deviation": 0.43, "sites": 6}, "below_conduction_edge_in_hse06_ev": {"mean": 0.74, "standard_deviation": 0.36, "sites": 6}, "above_valence_edge_by_site_in_hse06_ev": [4.31, 3.85, 3.57, 4.42, 3.34, 4.17]}, {"from_charge": "0", "to_charge": "+1", "above_valence_edge_in_hse06_ev": {"mean": 0.15, "standard_deviation": 0.41, "sites": 5}, "below_conduction_edge_in_hse06_ev": {"mean": 4.63, "standard_deviation": 0.32, "sites": 5}, "above_valence_edge_by_site_in_hse06_ev": [0.54, 0.11, null, 0.53, -0.43, -0.02], "notes_on_hse06": ["At 1 of the 6 sites there is no value, as a carrier lay away from the defect, the orbital nearest the gap wasn't the defect's, the changed state wasn't found on it, or a calculation failed. The mean leaves such sites out.", "At 2 of the 6 sites it lies within the valence band."]}, {"from_charge": "0", "to_charge": "−1", "above_valence_edge_in_hse06_ev": {"mean": 3.43, "standard_deviation": 0.41, "sites": 5}, "below_conduction_edge_in_hse06_ev": {"mean": 1.35, "standard_deviation": 0.37, "sites": 5}, "above_valence_edge_by_site_in_hse06_ev": [3.74, 3.47, null, 3.73, 2.75, 3.45], "notes_on_hse06": ["At 1 of the 6 sites there is no value, as a carrier lay away from the defect, the orbital nearest the gap wasn't the defect's, the changed state wasn't found on it, or a calculation failed. The mean leaves such sites out."]}, {"from_charge": "−1", "to_charge": "0", "above_valence_edge_in_hse06_ev": {"mean": 0.86, "standard_deviation": 0.18, "sites": 2}, "below_conduction_edge_in_hse06_ev": {"mean": 3.84, "standard_deviation": 0.28, "sites": 2}, "above_valence_edge_by_site_in_hse06_ev": [null, 0.98, null, 0.74, null, null], "notes_on_hse06": ["At 4 of the 6 sites there is no value, as a carrier lay away from the defect, the orbital nearest the gap wasn't the defect's, the changed state wasn't found on it, or a calculation failed. The mean leaves such sites out."]}], "u_by_charge_in_hse06_ev": {"0": {"mean": -0.23, "standard_deviation": 0.44, "sites": 5}}, "states_in_hse06": [{"charge": "+1", "sites_where_it_is_the_lowest_of_the_charges_tried_somewhere_in_the_gap": 6, "sites_by_unpaired_electrons": {"0": 6}, "bonds_of_the_added_As": {"N": {"mean_number": 2.5, "mean_length_angstrom": 1.77}, "O": {"mean_number": 1.5, "mean_length_angstrom": 1.71}}, "formation_energy_in_r2scan_ev": {"mean": 4.3, "standard_deviation": 0.76, "sites": 6}}, {"charge": "0", "sites_by_where_its_carriers_lie": {"on or beside the defect": 5, "some trapped elsewhere in the film": 1}, "sites_where_it_is_the_lowest_of_the_charges_tried_somewhere_in_the_gap": 3, "sites_by_unpaired_electrons": {"1": 6}, "sites_by_element_with_most_spin": {"As": 5, "N": 1}, "the_guests_spin_and_bonds_are_of": "the 5 of these sites with no carrier elsewhere", "spin_on_the_added_As_where_the_state_has_unpaired_electrons": {"mean": 0.35, "standard_deviation": 0.03, "sites": 5}, "bonds_of_the_added_As": {"N": {"mean_number": 2.6, "mean_length_angstrom": 1.9}, "O": {"mean_number": 1.4, "mean_length_angstrom": 1.84}}, "formation_energy_in_r2scan_ev": {"mean": 5.12, "standard_deviation": 0.45, "sites": 6}}, {"charge": "−1", "sites_by_where_its_carriers_lie": {"on or beside the defect": 6}, "sites_where_it_is_the_lowest_of_the_charges_tried_somewhere_in_the_gap": 6, "sites_by_unpaired_electrons": {"0": 6}, "bonds_of_the_added_As": {"N": {"mean_number": 2.0, "mean_length_angstrom": 1.88}, "O": {"mean_number": 1.0, "mean_length_angstrom": 1.79}}, "formation_energy_in_r2scan_ev": {"mean": 5.97, "standard_deviation": 0.73, "sites": 6}}], "film": {"cells": 6, "atoms_in_a_cell": {"N": 44, "O": 22, "Si": 44}, "atoms_of_all_its_cells_by_number_of_bonds_in_r2scan": {"N": {"2": 3, "3": 257, "4": 4}, "O": {"2": 128, "3": 4}, "Si": {"4": 259, "5": 5}}, "density_in_r2scan_rvv10_g_per_cm3": 2.84, "static_dielectric_constant_in_r2scan": 6.31, "electronic_dielectric_constant_in_r2scan": 3.33, "gap_in_hse06_ev": 4.68, "gap_in_r2scan_ev": 3.73, "cells_found_to_trap_one_hole_stably_with_nothing_added_in_hse06": "6 of 6", "level_of_that_hole_above_valence_edge_in_hse06_ev": {"mean": 0.44, "standard_deviation": 0.3, "sites": 6}, "cells_found_to_trap_one_electron_stably_with_nothing_added_in_hse06": "6 of 6", "level_of_that_electron_above_valence_edge_in_hse06_ev": {"mean": 3.75, "standard_deviation": 0.5, "sites": 6}}, "run_times": ["a batch of r²SCAN relaxations in our DFT code, 93 runs (110 atoms): 11 to 603 s each on 16 vCPUs (AMD EPYC, Intel Xeon).", "a batch of r²SCAN single points in our DFT code, 6 runs (110 atoms): 8 to 13 s each on 16 vCPUs (AMD EPYC).", "a batch of HSE06 relaxations in our DFT code, 30 runs (110 atoms): 41 to 437 s each on 16 vCPUs (AMD EPYC).", "a batch of HSE06 single points in our DFT code, 12 runs (110 atoms): 23 to 395 s each on 16 vCPUs (AMD EPYC)."]}